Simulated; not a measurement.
{"step": "CH3CH(CH3)NCH(O)CHNCH(CH3)CH3* → CH3CH(CH3)NCHCHO* + CH3CH(CH3)N*", "face": "Ni(111)", "about": "Part of a network of reactions for the thermal atomic layer deposition of Ni on itself. The slab was cut from the crystal at rev-vdW-DF2's lattice (a = 3.497 Å), and is 6.1 Å thick, with its lowest 50% of atoms held. It's a magnet in rev-vdW-DF2, with up to 0.7 μB on an atom, and the learned potentials that proposed its structures take no spin. In rev-vdW-DF2's tests of this slab with Cl, CO and an adatom, a finer k-mesh than the energies' moved an energy of adsorption by up to 0.01 eV (0.8%), a wider cell (where the site was the same) by 0.007 eV (0.4%), and more held layers by 0.01 eV (0.6%), where the percentages are of those energies' mean size. r²SCAN+rVV10 makes the clean slab a stronger magnet than rev-vdW-DF2 does (0.81 μB an atom against 0.65), and can stand apart on it: counted from CH₄ and H₂, it puts a C atom 0.48 eV higher, against at most 0.13 on the pure metals without spin.", "method": "Plane-wave PAW DFT in our DFT code. rev-vdW-DF2 made the structures and vibrations, from starts that learned potentials proposed, and r²SCAN+rVV10, optB88-vdW and RPBE are single points on those structures. optB88-vdW is close kin to rev-vdW-DF2, so their agreement shows little, and RPBE has no dispersion, so it binds large fragments too weakly. A star marks what is adsorbed. Each fragment is alone in its cell on a clean face, where a film that grows is crowded and rough. Energies are electronic, with no zero-point energy unless they say so. The slab is Ni100, with its lowest 50 atoms held, in a cell of 1.32 nm² by 22.5 Å, with a dipole correction. Its k-mesh is 2×2 shifted for structures and 2×2 shifted for energies, which are extrapolated from a Gaussian smearing of 0.2 eV. Each energy had a search for lower electronic states. rev-vdW-DF2's also tested for a magnet, and the other methods have spin only where it found one. Wavenumbers are with the slab held still, so by the reduced mass the stretch of a bond to one of its atoms is too low, by up to about half where that atom is much the lighter. Reactants and products are each at their lowest found, and apart, from runs that aren't among those timed here. Atoms count as bonded within 1.22 times the sum of their covalent radii plus 0.1 Å, and hollows of different stacking aren't told apart.", "search": "The learned potential PET-MAD began 18 scans and 40 guesses with the bonds half made, and refined the lowest, which it also tried at 24 other places. Another learned potential climbed from 32 copies of the lowest tops. DFT tried 3 of the lowest paths, and a lower one may exist. Moves between sites and conformers are taken to be faster than the step. One calculator jumped between all these structures, which is the likely cause of any warning on its trajectory's energy.", "known_errors": ["Against 15 barriers of small molecules on Ru, Rh, Ir and NiAl, derived from measurements (three are those of functionals that match molecular beams, one of them RPBE), the mean absolute error was 0.41 eV (46% of the mean size) in rev-vdW-DF2, 0.50 (55%) in r²SCAN+rVV10, 0.35 (39%) in optB88-vdW and 0.16 (18%) in RPBE. On average rev-vdW-DF2 put the 7 from the gas 0.56 eV (77%) too low, the 5 splittings on the surface 0.29 eV (31%) too low and the 3 recombinations 0.28 eV (22%) too high. In rev-vdW-DF2, 29 differences between them of over 0.2 eV (0.87 on average) were 58% off, and 86% had the right sign. So rev-vdW-DF2 missed our pass mark (0.2 eV and 25%, with differences under 50% off and 85% right in sign). RPBE met it. Trends between faces are barely tested. No measured case had a halogen, a precursor or a large ligand, or was on Mo or a silicide.", "A random 162 steps were searched again on PET-MAD alone, about three times as hard and from another seed. In rev-vdW-DF2 its top was over 0.1 eV lower (about 14% of a typical barrier) in 24, and that much higher in 11. Only 10 of the lower ones were converged saddles that lead to the products, and those were at most 0.5 eV lower.", "As a test of the program alone, VASP made r²SCAN+rVV10 single points on the same structures for 1099 steps of smaller fragments without spin. Its barriers differed from our DFT code's by a mean 0.004 eV (0.6% of their mean size), and by at most 0.03."], "outcome": "The top is a saddle that was converged on DFT's forces, with a negative curvature along its mode. DFT relaxations from its two sides gave the structures before and after it. Those could stop at 0.05 eV/Å, so either may be a shelf and no true minimum.", "top_above_the_reactants_eV": {"rev-vdW-DF2": 0.54, "r²SCAN+rVV10": 0.72, "optB88-vdW": 0.62, "RPBE": 0.63, "range": "0.18 eV, 29% of their mean size (0.18 eV without RPBE)"}, "reaction_energy_eV": {"rev-vdW-DF2": -1.23, "r²SCAN+rVV10": -0.97, "optB88-vdW": -1.12, "RPBE": -1.32, "range": "0.35 eV, 30% of their mean size (0.26 eV without RPBE)", "signs": "agree"}, "rates": {"about": "By transition-state theory, at kT/h over the highest in free energy of the top and the two sides, with no tunnelling, diffusion or count of equivalent paths. Where two fragments meet, a constant is per site, and is to be multiplied by both coverages. The adsorbate's atoms vibrate harmonically on a rigid slab, with imaginary modes and those under 50 cm⁻¹ raised to that, which understates the entropy of what is loosely bound.", "°C": [200, 300, 400], "forward": {"rev-vdW-DF2_zero_point_change_to_the_top_eV": -0.11, "rev-vdW-DF2_prefactor_over_the_top_at_300_°C_per_s": "1.2e+13", "log10_rate_constant_per_s": {"rev-vdW-DF2": [8.3, 9.2, 9.9], "r²SCAN+rVV10": [6.5, 7.7, 8.6], "optB88-vdW": [7.5, 8.6, 9.3], "RPBE": [7.5, 8.5, 9.3], "range": [1.8, 1.5, 1.3], "range_without_RPBE": [1.8, 1.5, 1.3]}}, "backward": {"rev-vdW-DF2_zero_point_change_to_the_top_eV": -0.05, "rev-vdW-DF2_prefactor_over_the_top_at_300_°C_per_s": "2.7e+12", "log10_rate_constant_per_s": {"rev-vdW-DF2": [-5.9, -2.7, -0.4], "r²SCAN+rVV10": [-5.0, -2.0, 0.2], "optB88-vdW": [-5.6, -2.4, -0.2], "RPBE": [-7.7, -4.2, -1.7], "range": [2.7, 2.2, 1.9], "range_without_RPBE": [0.9, 0.7, 0.6]}}}, "in_rev-vdW-DF2": {"apart": {"CH3CH(CH3)NCH(O)CHNCH(CH3)CH3*": "N to 1 Ni; O to 2 Ni; N to 2 Ni", "CH3CH(CH3)N*": "N to 3 Ni", "CH3CH(CH3)NCHCHO*": "N to 2 Ni; C to 1 Ni (×2); O to 1 Ni"}, "along_the_path": {"before": {"eV_against_the_top_on_the_structures_mesh": -0.39, "parting_C14–N17_Å": 1.51, "bonded": "N to 2 Ni (×2); C to 1 Ni; O to 1 Ni"}, "top": {"eV_against_the_top_on_the_structures_mesh": 0.0, "parting_C14–N17_Å": 2.07, "bonded": "N to 2 Ni (×2); C to 1 Ni; O to 1 Ni"}, "after": {"eV_against_the_top_on_the_structures_mesh": -1.35, "parting_C14–N17_Å": 3.3, "bonded": "N to 2 Ni; C to 1 Ni (×2); O to 1 Ni; N to 3 Ni"}}, "at_the_top": {"bonds_to_the_slab_Å": {"N11–Ni(s)": [1.93, 1.95], "C12–Ni(s)": [1.96], "O16–Ni(s)": [1.93], "N17–Ni(s)": [1.86, 1.9]}, "own_bonds_Å": {"C1–C5": 1.53, "C5–C7": 1.53, "C5–N11": 1.5, "N11–C12": 1.43, "C12–C14": 1.51, "C14–O16": 1.28, "N17–C18": 1.47, "C18–C20": 1.53, "C18–C24": 1.53}, "bader_charge_e": -1.12, "bader_charges_e": {"C1": 0.01, "C5": 0.32, "C7": 0.02, "N11": -0.97, "C12": 0.21, "C14": 0.84, "O16": -1.1, "N17": -0.87, "C18": 0.32, "C20": 0.02, "C24": 0.02}, "work_function_eV": {"clean": 5.34, "with_it": 4.41}, "d_band_centre_of_the_bonded_atoms_when_clean_eV": -1.46, "moment_of_the_cell_μB": {"clean": 64.57, "with_it": 62.94}, "largest_move_of_a_slab_atom_Å": 0.16, "wavenumbers_cm-1": "312i 64 77 80 80 95 116 158 172 202 204 213 226 233 247 257 268 307 327 395 401 425 450 506 512 552 612 677 785 807 834 885 893 900 911 920 923 931 974 1041 1063 1086 1095 1117 1127 1144 1217 1263 1273 1277 1296 1314 1338 1341 1356 1360 1367 1417 1421 1423 1428 1431 1439 1440 1446 2504 2824 2894 2922 2926 2929 2931 2937 2991 2993 2994 3003 3007 3009 3013 3013", "structure_Å": "C1 0.00 0.00 3.49; H2 0.31 -0.80 2.80; H3 -0.68 -0.43 4.23; H4 0.89 0.37 4.02; C5 -0.72 1.12 2.74; H6 -1.63 0.69 2.27; C7 -1.14 2.27 3.65; H8 -1.82 1.89 4.43; H9 -1.65 3.05 3.08; H10 -0.27 2.71 4.15; N11 0.08 1.64 1.58; C12 1.42 2.09 1.80; H13 2.06 1.36 2.33; C14 1.68 3.48 2.32; H15 2.08 3.51 3.35; O16 0.95 4.48 1.98; N17 3.56 3.79 1.50; C18 4.51 4.26 2.53; H19 5.46 4.59 2.00; C20 4.92 3.12 3.46; H21 5.34 2.28 2.88; H22 4.05 2.74 4.03; H23 5.67 3.47 4.18; C24 4.00 5.49 3.28; H25 3.73 6.29 2.58; H26 4.79 5.86 3.95; H27 3.11 5.26 3.89; Ni(s) -0.72 2.58 0.11; Ni(s) 0.50 0.46 0.09; Ni(s) 1.83 2.52 -0.07; Ni(s) 0.56 4.76 0.11; Ni(s) 4.23 2.64 0.15; Ni(s) 3.08 4.79 0.01"}}, "notes": ["Whatever has over nine atoms other than H is in a wider cell than the rest. Each energy is taken against its own cell's clean slab."], "run_times": ["a search for a fragment's poses with the learned potential PET-MAD (127 atoms): 1,290 s on 16 vCPUs (AMD EPYC).", "a search for a step's saddles with the learned potential PET-MAD (127 atoms): 1,463 s on 16 vCPUs (AMD EPYC).", "rev-vdW-DF2 search for a saddle and its ends in our DFT code, with the learned potential PET-MAD choosing the steps, 2 runs (127 atoms): 2,227 to 2,973 s each on 16 vCPUs (AMD EPYC, Intel Xeon).", "rev-vdW-DF2 relaxation of a slab in our DFT code (100 atoms): 535 s on 16 vCPUs (Intel Xeon).", "rev-vdW-DF2 single point on a slab in our DFT code, with a search for lower electronic states, 3 runs (100 to 127 atoms): 277 to 334 s each on 16 vCPUs (AMD EPYC, Intel Xeon).", "r²SCAN+rVV10 single point on a slab in our DFT code, with a search for lower electronic states, 2 runs (100 to 127 atoms): 543 to 867 s each on 16 vCPUs (AMD EPYC).", "optB88-vdW single point on a slab in our DFT code, with a search for lower electronic states, 2 runs (100 to 127 atoms): 272 to 339 s each on 16 vCPUs (AMD EPYC).", "RPBE single point on a slab in our DFT code, with a search for lower electronic states, 2 runs (100 to 127 atoms): 229 to 312 s each on 16 vCPUs (AMD EPYC).", "searches for saddles and their ends with a learned potential, and not DFT (127 atoms): 13 s on one shared H100.", "rev-vdW-DF2 force constants of an adsorbate by finite differences in our DFT code, 5 runs (127 atoms): 1,591 to 2,358 s each on 16 vCPUs (AMD EPYC, Intel Xeon)."]}